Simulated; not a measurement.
{"formula": "Na4Sc3CrSe8", "space_group": "R-3m", "property": "Bader charges", "method": {"name": "r²SCAN, with Bader's analysis of the density", "program": "our DFT code", "known_error": "In our tests on over 100 crystals, our DFT code's and VASP's mean charges of an element differed by 0.01 e in the median, and by about 0.3 e at most, in perchlorates, where our DFT code's match a calculation with all the electrons."}, "notes": ["Sites are numbered by element in the order of the structure's list, and are given only where an element's atoms differ by 0.05 e or more.", "A Bader charge is not an oxidation state: in a salt it's usually smaller, and in an alloy it also counts how the atoms share the space.", "Our own script averages the atoms' charges, and gives any maximum of the density on a bond between two like atoms of a non-metal or metalloid to those atoms.", "The remaining notes are on the crystal's structure and ground state.", "r²SCAN can choose the wrong magnetic order, or give one to a crystal that really has none."], "caution": "The crystal's structure or ground state is in some doubt; see the notes after the results.", "structure": {"cell": {"a": 7.767, "c": 20.613}, "sites": [["Na", "3a", 0, 0, 0], ["Na", "9e", 0.5, 0, 0], ["Sc", "9d", 0.5, 0, 0.5], ["Cr", "3b", 0, 0, 0.5], ["Se", "6c", 0, 0, 0.2402], ["Se", "18h", 0.161, 0.839, 0.5715]], "relaxed_in": "r²SCAN", "starting_structure": "a calculated one from the Alexandria database"}, "values": {"mean_charges_e": {"Na": 0.86, "Sc": 1.82, "Cr": 1.32, "Se": -1.28}, "charges_of_unlike_sites_e": {"Se1": -1.34, "Se2": -1.25}, "mean_basin_volumes_Å3": {"Na": 9.4, "Sc": 10.7, "Cr": 11.3, "Se": 34.7}}, "ground_state": {"method": "r²SCAN", "program": "our DFT code", "energy_above_hull_meV_per_atom": 17, "magnetic_order": "antiferromagnetic"}, "notes_on_the_results": {"notes": ["The remaining notes are on the crystal's structure and ground state.", "Without a U, the gap in r²SCAN of a compound with moments on an open d shell can be several times too narrow."]}, "run_times": {"this_property": ["Our DFT code, r²SCAN single point with Bader charges (32 atoms, 64 k-points, spin-polarised): 89 s on 16 vCPUs (Intel Xeon)."]}}